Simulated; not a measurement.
{"film": "amorphous In–Ga oxide (In:Ga = 3:1)", "defect": "an oxygen vacancy", "method": "Plane-wave PAW DFT in VASP 6.6.1, with the potentials In_d, Ga_d_GW, Zn, O and H, at 450 eV, in a periodic amorphous cell of about 72 metal atoms, made self-consistent at the one k-point (¼, ¼, ¼). Each run begins with a rough one in PBEsol, which in a charged cell gives a BRMIX warning, as it starts from neutral atoms. Every run is a single point at a structure that r²SCAN relaxed in our DFT code, in a cell that a learned potential had quenched. A defect's structure is a minimum from a search about one site. It needn't be the lowest there, nor its charge the stable one. The cell has one defect for about 100 O, and a uniform background cancels any charge. Its O are matched to the perfect film's by the least movement, which also names any vacant site, and a distance from the defect is from the nearest of that site and its H. The O K edge is the absorption of X-rays by one O's 1s electron, in the dipole approximation, as the mean of three polarisations. The cell is made self-consistent, without spin, with a whole 1s electron or half of one taken from that O and from the cell, in the meta-GGA r²SCAN or LAK. With that density held, the empty levels are found at four special k-points. A line's energy is its level, plus the cost in total energy of the whole hole in the same functional, plus one constant for each method, which puts crystalline ZnO's highest peak at 537.6 eV, the median of seven published spectra, which span 1.1 eV. Lines are Gaussians, 1 eV wide at half height, and there are no vibrations or excitations of a second electron. Everything is for 528 to 548 eV. The edge is where the cross-section first reaches 0.25 Mb, the mean energy is weighted by it, and a peak is a maximum that stands out by 3% of the highest. An initial-state shift is the depth of r²SCAN's 1s level with no hole, less the mean in the perfect cell. For that, the levels of the half of the atoms that lie furthest from the defect are aligned with the perfect cell's. The O is the hydroxyl's, or at a vacancy the one within 4 Å whose level the vacancy changes most, up or down. It's compared with the O at the same site of the perfect film. A film's spectrum would be the mean over all its O. The initial-state shifts aren't corrected for the charged defect's periodic images or background. In, Ga and Zn count as bonded to O within 2.65, 2.35 and 2.5 Å, and to H within 2.45, 2.2 and 2.25, and H to O within 1.3.", "film's_making": "The film is modelled by 8 cubic, periodic and stoichiometric cells of 180 atoms, with no surface and no hydrogen of their own. A learned potential cooled each from a melt, at 10 K/ps from 1,900 to 700 K, at no pressure. r²SCAN relaxed the cells to zero pressure, though a cube keeps a shear stress of about 1 GPa, and aged them: it put a vacancy (neutral, and +2) or a proton at each O, or a hydride beside each metal atom, relaxed, undid that and relaxed again, and kept any form that was over 0.04 eV lower with no O–O or metal–metal bond. A wider search can still find lower ones. A sputtered or ALD film isn't made so, and its structure may differ.", "known_errors": "At three sites in r²SCAN with a whole hole, a 3×3×3 mesh in place of the four k-points changed the cross-section by 1% on average, and moved the edge and peaks by at most 0.1 eV, though a faint peak can come or go. No larger cell was tried, and no second code has repeated a spectrum.", "lab_check": "Six measured peaks of crystalline β-Ga₂O₃, In₂O₃ and Mg(OH)₂ were compared with our nearest ones. On the scale that we had fixed beforehand, from the highest peaks of ZnO and MgO, r²SCAN's with a whole hole were 1.0 eV off on average, or 30% of the peaks' spacing, which misses our bar of 15%. That matched different peaks of MgO, so after seeing the spectra we set the scale here on ZnO alone. On it the miss is 0.5 eV (15%) with a whole hole in either functional, which is no fresh test. Half a hole does as well on the oxides, but gives no separate first peak in the hydroxide. The heights weren't checked, and we found no measured spectrum of a film like these or of a defect.", "series": "O K edges: oxygen vacancies in amorphous In–Ga oxide (In:Ga = 3:1)", "cell": {"name": "cell 1, site 102", "atoms_with_no_defect": "In54 Ga18 O108", "side_Å": 13.27, "film's_density_g/cm³": 6.51}, "charge": "+2", "metals_about_the_vacant_site_in_the_perfect_film": "In2Ga2", "atoms_within_4_Å_of_the_defect_or_described_below,_by_their_numbers_in_this_cell,_xyz_in_Å": "the vacant site: 0.00 0.00 0.00; O 111: -0.61 -0.68 1.85; In 53: -2.08 0.43 0.58; Ga 61: -0.65 -1.51 -1.74; In 32: 0.45 1.86 -1.62; Ga 57: 1.20 -1.01 2.05; O 118: -0.19 0.08 -2.57; O 81: 1.48 2.14 0.27; O 73: -1.36 2.17 -0.58; O 92: -2.33 -1.03 -0.99; O 123: -0.11 -2.76 -0.55; O 158: 2.64 -0.45 1.06; O 164: 2.15 -1.85 -1.58; Ga 56: 3.12 1.32 0.59; O 168: -2.05 1.80 2.17; In 50: -0.89 3.38 1.19; O 156: 1.64 -2.86 1.82; In 20: -0.56 1.11 3.57; O 169: 1.28 0.01 3.59; O 101: -3.28 -1.07 1.71; In 48: 3.24 -2.29 0.18", "about_this_form": ["The film doesn't go back once this defect is undone, so its changes include a lasting rearrangement."], "O": "atom 156", "is": "the most changed O within 4 Å", "neighbours_(and_how_many_O_each_metal_has)": "Ga at 1.91 Å (4 O), In at 2.18 Å (5 O), In at 2.29 Å (6 O), In at 2.36 Å (6 O)", "from_the_defect_Å": 3.76, "in_the_perfect_film": "In at 2.09 Å (6 O), In at 2.12 Å (6 O), In at 2.18 Å (6 O), In at 2.31 Å (5 O)", "moved_from_there_Å": 1.04, "initial-state_shift_in_r²SCAN_eV": 0.7, "of_which_the_change_from_the_perfect_film_eV": 0.93, "absorption_in_the_perfect_film": {"cross-section_in_Mb_at_every_0.5_eV_from_528_eV": {"r²SCAN, whole hole": "0.00 0.00 0.00 0.00 0.01 0.02 0.06 0.13 0.25 0.48 0.82 1.18 1.25 0.87 0.49 0.45 0.54 0.58 0.59 0.67 0.79 0.89 0.84 0.68 0.60 0.59 0.61 0.58 0.50 0.41 0.38 0.37 0.32 0.26 0.24 0.25 0.26 0.27 0.27 0.28 0.31", "r²SCAN, half a hole": "0.00 0.00 0.00 0.01 0.02 0.06 0.10 0.18 0.28 0.47 0.79 1.19 1.28 0.89 0.61 0.58 0.63 0.67 0.68 0.74 0.89 1.02 0.98 0.86 0.81 0.83 0.83 0.73 0.59 0.52 0.50 0.46 0.37 0.32 0.30 0.31 0.32 0.31 0.31 0.33 0.34", "LAK, whole hole": "0.00 0.00 0.00 0.00 0.01 0.02 0.06 0.14 0.26 0.48 0.80 1.12 1.20 0.87 0.51 0.46 0.53 0.54 0.54 0.62 0.76 0.87 0.81 0.65 0.57 0.57 0.59 0.57 0.50 0.42 0.38 0.37 0.31 0.26 0.24 0.25 0.26 0.26 0.27 0.28 0.30"}, "peaks_in_eV_(and_Mb)": {"r²SCAN, whole hole": "533.8 (1.28), 538.6 (0.90)", "r²SCAN, half a hole": "533.8 (1.31), 538.6 (1.03)", "LAK, whole hole": "533.8 (1.22), 538.6 (0.88)"}, "edge_eV": {"r²SCAN, whole hole": 531.99, "r²SCAN, half a hole": 531.86, "LAK, whole hole": 531.96}, "mean_energy_eV": {"r²SCAN, whole hole": 538.35, "r²SCAN, half a hole": 538.57, "LAK, whole hole": 538.36}}, "absorption_with_the_defect": {"cross-section_in_Mb_at_every_0.5_eV_from_528_eV": {"r²SCAN, whole hole": "0.00 0.00 0.00 0.00 0.00 0.01 0.02 0.08 0.21 0.45 0.78 1.14 1.37 1.32 1.15 0.91 0.69 0.71 0.77 0.67 0.51 0.40 0.41 0.47 0.49 0.49 0.48 0.43 0.37 0.32 0.26 0.24 0.26 0.28 0.32 0.37 0.37 0.35 0.35 0.37 0.38", "r²SCAN, half a hole": "0.00 0.00 0.00 0.00 0.01 0.02 0.06 0.13 0.25 0.43 0.66 0.95 1.21 1.37 1.44 1.16 0.97 1.01 1.06 0.89 0.61 0.52 0.57 0.61 0.66 0.67 0.61 0.53 0.45 0.36 0.31 0.30 0.30 0.34 0.39 0.40 0.39 0.39 0.40 0.40 0.41", "LAK, whole hole": "0.00 0.00 0.00 0.00 0.00 0.01 0.03 0.09 0.23 0.48 0.80 1.13 1.34 1.28 1.12 0.91 0.69 0.69 0.71 0.62 0.47 0.38 0.39 0.44 0.46 0.46 0.45 0.40 0.36 0.32 0.27 0.26 0.27 0.28 0.32 0.36 0.37 0.35 0.35 0.37 0.39"}, "peaks_in_eV_(and_Mb)": {"r²SCAN, whole hole": "534.1 (1.38), 536.9 (0.77), 540.6 (0.49)", "r²SCAN, half a hole": "534.8 (1.45), 536.9 (1.06), 540.3 (0.67)", "LAK, whole hole": "534.1 (1.35), 536.9 (0.71), 540.5 (0.46)"}, "edge_eV": {"r²SCAN, whole hole": 532.1, "r²SCAN, half a hole": 531.99, "LAK, whole hole": 532.04}, "mean_energy_eV": {"r²SCAN, whole hole": 538.12, "r²SCAN, half a hole": 538.29, "LAK, whole hole": 538.11}}, "change_from_the_perfect_film_eV": {"edge": {"r²SCAN, whole hole": 0.11, "r²SCAN, half a hole": 0.12, "LAK, whole hole": 0.08}, "mean energy": {"r²SCAN, whole hole": -0.23, "r²SCAN, half a hole": -0.28, "LAK, whole hole": -0.25}}, "run_times": ["r²SCAN ground state, with core levels and field gradients, in VASP, 2 runs (179 to 180 atoms): 640 to 1,002 s each on 16 vCPUs (Intel Xeon).", "r²SCAN single point with a core hole, and its absorption at that density, in VASP, 2 runs (179 to 180 atoms): 2,377 to 2,932 s each on 16 vCPUs (Intel Xeon).", "r²SCAN single point with half a core hole, and its absorption at that density, in VASP, 2 runs (179 to 180 atoms): 2,842 to 2,979 s each on 16 vCPUs (AMD EPYC, Intel Xeon).", "LAK single point with a core hole, and its absorption at that density, in VASP, 2 runs (179 to 180 atoms): 2,759 to 2,852 s each on 16 vCPUs (AMD EPYC, Intel Xeon).", "LAK ground state, with core levels and field gradients, in VASP, 2 runs (179 to 180 atoms): 821 to 865 s each on 16 vCPUs (Intel Xeon)."]}